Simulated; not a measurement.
{"formula": "Ba2Ca2BiPO", "space_group": "I4mm", "property": "lattice thermal conductivity", "of": {"temperature_K": 600}, "method": {"name": "the phonons' Boltzmann equation with three-phonon, four-phonon and isotope scattering, and wave-like tunnelling between branches, on forces from r²SCAN+rVV10", "program": "The DFT code, phono3py 4.13 and FourPhonon 1.3, with our own scripts for the force constants", "known_error": "In our test of r²SCAN near 300 K on 7 crystals with such strongly damped phonons, it was typically a factor of 1.4 from the measured value, and mostly too low."}, "notes": ["Bi and P are ordered here on sites with like surroundings, over which a real sample may mix them at random. The conductivity is the ordered model's. Scattering by disorder is left out, so the disordered alloy's may be several times lower, above all where it mixes unlike masses.", "The conductivity is a mean over directions, for the perfect lattice as it is at 0 K, whether or not that survives to this temperature.", "The force constants were fitted to the forces in 148 randomly displaced supercells, with Born charges found by perturbation theory with r²SCAN.", "The strongest bonds set the cubic forces' share, which says little of a loosely held atom.", "The carriers' medians are weighted by the heat that each mode carries, and that of the free path needn't be the product of the other two. These medians follow whichever modes still carry the heat, so more scattering can raise them.", "The carriers' speed along a direction is only its part that way, and the figures that name no direction are of the mean.", "Branches are counted from the lowest at each wavevector.", "The phonons' mesh has 1,350 wavevectors, and a listed mode's share of the heat is that of all its equivalent wavevectors together. The modes nearest Γ also stand for the longer waves that the mesh misses, so their shares, and those of the lowest frequencies, depend on the mesh. The four-phonon rates are sampled at random, so the lifetime and share of a mode that is scattered mostly that way can be far off.", "Tunnelling between branches is in the conductivity, and is left out of the shares of the heat and of the medians.", "An element's sites are numbered in the order in which the structure lists them.", "Wavevectors q are in the reciprocal axes of the conventional cell.", "The vibrations are calculated without spin–orbit coupling, which can shift them with such heavy atoms.", "The remaining notes are on the crystal's structure and ground state.", "The ground state's two gaps alone don't show whether spin–orbit coupling has inverted the bands.", "Without spin–orbit coupling, the gap in r²SCAN+rVV10 of a compound of Pb, Bi or Po can be far wider than the real one, as it is in PbTe and Bi₂Te₃.", "With spin–orbit coupling a gap in r²SCAN+rVV10 is usually too narrow, unless the bands are inverted, so it needn't be nearer the real one than the gap without."], "caution": "Some of these results are doubtful; see the notes after them.", "structure": {"cell": {"a": 4.769, "c": 17.398}, "sites": [["Ba", "2a", 0, 0, 0], ["Ba", "2a", 0, 0, 0.3401], ["Ca", "4b", 0, 0.5, 0.1563], ["Bi", "2a", 0, 0, 0.7905], ["P", "2a", 0, 0, 0.5407], ["O", "2a", 0, 0, 0.1526]], "relaxed_in": "r²SCAN+rVV10", "starting_structure": "a calculated one from the Open Quantum Materials Database"}, "values": {"conductivity_W_per_m_K": 1.4, "conductivity_by_axis_W_per_m_K": {"a": 1.7, "b": 1.7, "c": 0.73}, "isotopically_pure_conductivity_W_per_m_K": 1.4, "conductivity_in_100_nm_grains_W_per_m_K": 1.1, "conductivity_by_axis_within_one_100_nm_grain_W_per_m_K": {"a": 1.4, "b": 1.4, "c": 0.48}, "frequency_below_which_heat_is_carried_in_100_nm_grains_cm-1": {"50%": 50, "90%": 219}, "percent_of_heat_by_the_lowest_three_branches_in_100_nm_grains": 56, "lattice_thermal_diffusivity_mm2_per_s": 0.96, "isochoric_heat_capacity_MJ_per_m3_K": 1.44, "heat_carriers": {"median_free_path_nm": 17, "median_speed_km_per_s": 2.2, "median_lifetime_ps": 8.3, "percent_of_heat_capacity_that_carries_half_the_heat": 0.85}, "heat_carriers_along_the_best_direction": {"median_speed_km_per_s": 1.8, "median_lifetime_ps": 5.8, "percent_of_heat_capacity_that_carries_half_the_heat": 0.79}, "heat_carriers_along_the_worst_direction": {"median_speed_km_per_s": 1.7, "median_lifetime_ps": 16, "percent_of_heat_capacity_that_carries_half_the_heat": 0.12}, "frequency_below_which_heat_is_carried_cm-1": {"50%": 35, "90%": 191}, "percent_of_heat_by_frequency_cm-1": {"0 to 50": 62, "50 to 100": 17, "100 to 150": 8, "150 to 200": 4, "200 to 250": 4, "250 to 300": 3, "over 300": 2}, "percent_of_heat_by_branch": {"1": 25, "2": 21, "3": 20, "4": 4, "5": 4, "6": 2, "7 to 21": 23}, "modes_that_carry_the_most_heat": [{"branch": 1, "at": "q = (1/15, 0, 0)", "equivalent_wavevectors": 4, "frequency_cm-1": 10, "speed_km_per_s": 2.2, "lifetime_ps": 150, "percent_of_heat": 5.7}, {"branch": 3, "at": "q = (1/15, 0, 0)", "equivalent_wavevectors": 4, "frequency_cm-1": 19, "speed_km_per_s": 4.0, "lifetime_ps": 33, "percent_of_heat": 4.3}, {"branch": 3, "at": "q = (1/15, 0, 1/3)", "equivalent_wavevectors": 8, "frequency_cm-1": 29, "speed_km_per_s": 3.5, "lifetime_ps": 15, "percent_of_heat": 3.4}, {"branch": 3, "at": "q = (1/15, 1/15, 1/3)", "equivalent_wavevectors": 8, "frequency_cm-1": 36, "speed_km_per_s": 3.6, "lifetime_ps": 15, "percent_of_heat": 3.1}, {"branch": 2, "at": "q = (1/15, 0, 1/3)", "equivalent_wavevectors": 8, "frequency_cm-1": 20, "speed_km_per_s": 2.6, "lifetime_ps": 19, "percent_of_heat": 2.4}, {"branch": 1, "at": "q = (0, 0, 1/3)", "equivalent_wavevectors": 2, "frequency_cm-1": 13, "speed_km_per_s": 1.9, "lifetime_ps": 87, "percent_of_heat": 2.0}, {"branch": 2, "at": "q = (0, 0, 1/3)", "equivalent_wavevectors": 2, "frequency_cm-1": 13, "speed_km_per_s": 1.9, "lifetime_ps": 87, "percent_of_heat": 2.0}, {"branch": 1, "at": "q = (1/15, 0, 1/3)", "equivalent_wavevectors": 8, "frequency_cm-1": 18, "speed_km_per_s": 2.2, "lifetime_ps": 22, "percent_of_heat": 1.9}], "heat_capacity_weighted_anharmonic_linewidth_percent_of_frequency": 5.9, "cubic_forces_at_classical_thermal_displacements_percent_of_harmonic": 23, "four_phonon_percent_of_heat_carrying_phonons_scattering": 18, "tunnelling_percent_of_conductivity": 13}, "ground_state": {"method": "r²SCAN+rVV10", "program": "dft", "energy_above_hull_meV_per_atom": 21, "magnetic_order": "none"}, "notes_on_the_results": {"notes": ["The conductivity would be 23% higher without four-phonon scattering, and 1% lower in the relaxation-time approximation.", "Our own correction for the longest sound waves, which phono3py's mesh samples poorly, gives 11% of the conductivity.", "The grains' walls are taken to scatter every phonon. The conductivity in grains includes 0.18 W/(m K) of tunnelling, which was calculated again with the walls' scattering added to the modes' widths. The values by axis within one grain include tunnelling.", "Tunnelling isn't calculated again for the mean values without four-phonon scattering and with one isotope of each element, but is held at 0.18 W/(m K).", "By the fitted force constants, the lowest optical mode at Γ is 57 cm⁻¹, moving the atoms mostly perpendicular to c, with 70% of its kinetic energy on Ba (63% on Ba1) and 28% on Bi; and the lowest mode of the waves that double the cell, at the zone-boundary point q = (0, 0, 1), is 29 cm⁻¹, moving the atoms mostly perpendicular to c, with 48% of its kinetic energy on Bi, 32% on Ba (20% on Ba2 and 12% on Ba1) and 14% on Ca. Under 40 cm⁻¹ the fit can be off by tens of cm⁻¹, and can hide a weak instability. A mode can be low because its atoms are heavy, so these shares needn't show which atom is held most loosely.", "At 600 K its phonons are strongly damped. Heat then also shifts their frequencies, which is left out, and can change the value by a third or more.", "A separate calculation of its harmonic spectrum, by frozen waves, found no imaginary mode at its own wavevectors."]}, "run_times": {"this_property": ["Drawing of randomly displaced supercells: 1 s on 4 vCPUs (Intel Xeon).", "r²SCAN+rVV10 single point, 84 runs: from 5 s (35 atoms, 6 k-points) to 32 s (35 atoms, 3×3×3 k-mesh) on 16 vCPUs, summing to 17 min.", "r²SCAN+rVV10 single point, 68 runs: from 17 s (21 atoms, 12 k-points) to 42 s (28 atoms, 2×2×2 k-mesh) on 4 vCPUs (Intel Xeon), summing to 30 min.", "r²SCAN DFPT permittivity and Born charges with their ground state (7 atoms, 243 k-points, further k-points of its own for the field's response): 54 s on 16 vCPUs (Intel Xeon).", "phono3py and FourPhonon, phonon Boltzmann transport with three-phonon scattering and randomly sampled four-phonon processes, after a fit of force constants to given forces (7 atoms, 1,350 three-phonon q-points): 3.0 min on 16 vCPUs (AMD EPYC).", "Together these used 7.7 vCPU-hours."]}}